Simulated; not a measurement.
{"material": "amorphous SiO₂/largely crystalline HfO₂ with an oxide layer of 50% Al and 50% Ba", "family": "dipole layers between amorphous silica and largely crystalline hafnia", "design": {"dopant": "Ba", "codopant": "Al", "share": 50}, "added_cations_1e14_per_cm2": {"Al": 3.63, "Ba": 3.63}, "method": "Learned potentials made this structure. NEP89 quenched the two films, and PET-MAD relaxed them, and then, with every mass set to 25 u, melted the middle of the stack at 5000 K, held it at 3200 K for 4.5 ps, cooled it to 1400 K in 9 ps and then to 100 K, and relaxed it. r²SCAN at 500 eV (PAW, Γ point, dipole correction) then relaxed it for up to 12 steps, towards 0.12 eV/Å. Atoms tagged 0 stayed where the potentials put them, and those tagged 2 moved as one body. The undoped stacks' and crystalline oxides' values were calculated beforehand in the DFT code, with the same PAW files. A threshold shift is the vacuum step of a blank, which is the same stack with a layer of HfO₂, less this stack's.", "check_against_measurements": "This method missed its check: for six elements, differences between mean shifts were 0.32 V off, where 0.25 was allowed and predicting no change gives 0.44. That supports a large change's direction, and not its size. The other quantities are unchecked. Measured with Al alone, in other stacks: +40 mV for each 10¹⁴/cm² (Suarez-Segovia et al., IEEE Electron Device Letters), and +0.12 V for 0.56 nm of its oxide (Zheng et al., IEEE Transactions on Electron Devices, 2022). No measured shift was compared for Ba.", "limits": "There is no silicon channel, gate metal or fixed charge, and the layer was put at the interface by hand. The potentials have no explicit long-range electrostatics. PET-MAD's energies favour large dipoles more than r²SCAN's do, so it probably exaggerates differences between layers. The slab's free faces can set its gap. The melt's height is fixed by an assumed volume for each oxide, which the added thickness mostly repeats.", "note": "This is one small glass. Its step scatters from glass to glass by 0.6 to 1.2 V, depending on the layer, so only the mean of many is a prediction. A state's shares are as the DFT code divides it among the atoms, and another division would give other shares.", "zero_of_the_shifts": "The blank only adds HfO₂ to HfO₂, which should shift nothing, yet its vacuum step lies 0.26 ± 0.05 V from that of the stack with no layer, for an unknown cause. So the zero of these shifts is unsure by about that much, and those from the blank were mostly more negative than the measured ones.", "threshold_shift_of_all_cells_V": {"mean": -0.695, "standard_error": 0.081, "cells": 128, "mean_from_the_stack_with_no_layer": -0.43}, "r2SCAN": {"vacuum_step_hafnia_less_silica_eV": -1.475, "slab_gap_eV": 3.63, "highest_filled_state_shares": {"O": 0.94, "Si": 0.04, "Hf": 0.0, "Ba": 0.02, "Al": 0.0}, "lowest_empty_state_shares": {"O": 0.39, "Si": 0.0, "Hf": 0.6, "Ba": 0.0, "Al": 0.0}, "threshold_shift_V": 0.061, "largest_force_left_eV_per_angstrom": 1.095, "dopants": {"Al": {"effective_coordination_number": 4.14, "oxygen_bond_angstrom": 1.787, "share_of_its_oxygens_on_Si": 0.15, "share_of_its_oxygens_on_Hf": 0.69}, "Ba": {"effective_coordination_number": 5.21, "oxygen_bond_angstrom": 2.707, "share_of_its_oxygens_on_Si": 0.5, "share_of_its_oxygens_on_Hf": 0.54}}, "Si_O_Si_bridges": 44, "oxygens_on_one_Si": 8, "O_O_bonds": 0}, "structure_from_the_learned_potentials": {"cell_angstrom": [10.5, 10.5, 29.0], "elements": "O O O O O Si Si O Si Si Si O Si Si O O O Si O Si Si O O Si Si Si O O O O O Si O O O O O O O O Si O O O Si O O O O O O O O Si O O O Si Si O Si Si Si O Si O Si O O O O O Hf O O O Hf O Hf O O O O O O O Hf O O O Hf Hf O O O O Hf O O O O O O Hf Hf O Hf O Hf O O Hf O O Hf Hf O O Hf O Hf O Hf O Hf O Hf O O Hf O Hf O O Hf O O O O O O O Hf Hf Ba Al Ba O Al O O O Al O O Ba O O Ba O Al O", "tags": "101011000000111100101101001100010011001110100001010111001011010010110110211222221212112212212221212111111112222111222112211211122212121221211211111111111111111111", "positions_angstrom": [[9.442, 7.368, 14.605], [6.463, 9.793, 5.328], [8.624, 6.183, 12.437], [7.145, 3.904, 5.709], [7.096, 4.22, 14.584], [9.452, 0.831, 9.135], [5.062, 9.721, 6.167], [4.737, 3.018, 6.252], [2.286, 0.317, 6.246], [1.471, 7.931, 7.515], [6.609, 5.971, 8.602], [3.157, 4.156, 7.982], [2.098, 5.641, 12.062], [9.847, 6.218, 13.525], [1.345, 8.276, 9.101], [0.665, 6.285, 12.586], [5.326, 6.929, 8.227], [5.747, 4.28, 6.444], [3.17, 6.827, 12.14], [3.699, 2.698, 7.442], [1.424, 9.606, 10.035], [4.156, 1.433, 11.408], [3.79, 0.089, 5.61], [7.295, 3.268, 13.25], [8.681, 3.822, 6.277], [6.807, 9.943, 8.596], [10.432, 10.339, 9.99], [4.277, 9.071, 11.431], [4.597, 8.189, 6.057], [6.177, 4.528, 7.995], [0.676, 4.201, 8.621], [3.499, 1.518, 9.929], [8.748, 3.639, 7.897], [8.982, 10.395, 5.389], [7.39, 4.022, 11.829], [6.95, 5.959, 10.177], [1.889, 9.407, 6.958], [8.011, 6.479, 7.881], [9.762, 2.288, 9.867], [7.834, 0.624, 9.167], [2.145, 4.167, 9.287], [4.516, 2.015, 8.661], [2.341, 4.298, 12.899], [9.978, 0.842, 7.606], [9.97, 1.032, 5.99], [5.452, 10.163, 7.706], [8.366, 7.775, 5.566], [2.376, 2.731, 10.062], [2.732, 6.909, 7.263], [2.594, 0.192, 9.606], [0.962, 0.732, 5.382], [2.942, 8.767, 13.838], [1.709, 9.118, 11.539], [3.043, 8.459, 12.307], [9.45, 2.54, 5.63], [2.49, 1.681, 7.12], [6.472, 7.921, 12.368], [7.912, 9.303, 5.907], [5.922, 9.037, 11.431], [6.424, 9.036, 9.858], [9.066, 6.73, 6.621], [8.043, 5.338, 11.193], [4.341, 6.862, 6.918], [4.889, 5.607, 6.013], [5.25, 1.046, 12.597], [9.337, 5.275, 5.939], [9.722, 3.768, 9.151], [5.926, 2.461, 13.052], [0.046, 7.358, 6.951], [2.112, 5.284, 10.434], [9.318, 4.815, 10.306], [7.828, 9.237, 7.541], [9.566, 9.42, 22.131], [6.771, 2.475, 19.792], [3.913, 4.147, 17.93], [0.179, 0.671, 21.852], [6.898, 7.67, 23.222], [5.746, 2.42, 23.662], [4.307, 2.418, 22.142], [2.938, 9.412, 23.604], [9.339, 9.456, 20.011], [0.494, 5.921, 23.668], [9.293, 2.501, 19.85], [5.747, 5.924, 23.662], [8.688, 2.557, 13.677], [4.015, 2.434, 19.979], [6.898, 4.171, 23.228], [2.937, 5.915, 23.616], [1.52, 2.404, 19.758], [0.18, 4.169, 21.855], [9.563, 2.421, 22.134], [5.304, 5.945, 18.052], [2.901, 0.669, 21.657], [5.426, 4.168, 21.846], [2.938, 2.411, 23.62], [9.427, 7.88, 17.914], [9.565, 5.921, 22.13], [6.804, 5.966, 19.672], [0.494, 2.418, 23.671], [9.788, 2.093, 16.185], [0.982, 0.611, 18.124], [6.572, 7.734, 17.911], [1.551, 5.99, 19.517], [8.809, 3.745, 15.544], [0.099, 5.807, 18.174], [6.454, 4.136, 17.946], [2.787, 7.621, 19.602], [5.428, 7.667, 21.836], [4.309, 5.917, 22.141], [2.904, 7.656, 21.656], [8.185, 2.424, 23.6], [7.931, 7.689, 19.468], [3.794, 0.631, 18.061], [9.08, 4.367, 17.58], [1.646, 7.666, 23.241], [1.645, 4.166, 23.247], [8.154, 4.17, 21.643], [1.127, 4.048, 17.929], [5.263, 2.433, 18.25], [8.154, 0.675, 21.642], [6.895, 0.671, 23.225], [4.047, 5.856, 19.978], [2.548, 0.598, 19.535], [8.185, 9.421, 23.592], [2.682, 4.132, 19.493], [3.961, 9.418, 20.027], [7.748, 0.652, 19.597], [2.902, 4.158, 21.663], [0.495, 9.418, 23.669], [4.311, 9.417, 22.134], [6.351, 0.658, 18.144], [1.647, 0.666, 23.243], [9.018, 0.448, 18.018], [0.182, 7.671, 21.847], [7.818, 4.226, 19.458], [5.746, 9.42, 23.655], [8.186, 5.924, 23.594], [1.434, 9.037, 19.178], [8.156, 7.668, 21.64], [6.768, 9.358, 19.838], [9.325, 5.894, 19.861], [5.424, 0.67, 21.84], [0.043, 2.371, 18.293], [5.295, 9.381, 18.284], [0.523, 2.583, 12.455], [5.783, 0.614, 15.541], [6.497, 7.82, 14.823], [10.248, 9.645, 16.155], [10.337, 9.624, 18.491], [0.832, 6.804, 16.629], [7.516, 0.306, 15.404], [5.173, 9.621, 16.281], [9.014, 0.444, 16.217], [3.954, 7.705, 18.023], [9.981, 4.841, 14.436], [4.204, 4.118, 15.02], [5.27, 2.149, 16.229], [4.736, 0.527, 14.029], [2.606, 9.815, 15.907], [5.238, 6.014, 16.128], [10.086, 7.913, 16.151], [6.342, 0.07, 11.931]]}, "structure_after_r2SCAN": {"cell_angstrom": [10.5, 10.5, 29.0], "elements": "O O O O O Si Si O Si Si Si O Si Si O O O Si O Si Si O O Si Si Si O O O O O Si O O O O O O O O Si O O O Si O O O O O O O O Si O O O Si Si O Si Si Si O Si O Si O O O O O Hf O O O Hf O Hf O O O O O O O Hf O O O Hf Hf O O O O Hf O O O O O O Hf Hf O Hf O Hf O O Hf O O Hf Hf O O Hf O Hf O Hf O Hf O Hf O O Hf O Hf O O Hf O O O O O O O Hf Hf Ba Al Ba O Al O O O Al O O Ba O O Ba O Al O", "tags": "101011000000111100101101001100010011001110100001010111001011010010110110211222221212112212212221212111111112222111222112211211122212121221211211111111111111111111", "positions_angstrom": [[9.795, 7.44, 14.284], [6.463, 9.793, 5.328], [8.551, 6.176, 12.394], [7.145, 3.904, 5.709], [7.004, 4.363, 14.171], [9.413, 0.884, 9.126], [5.062, 9.721, 6.167], [4.737, 3.018, 6.252], [2.286, 0.317, 6.246], [1.471, 7.931, 7.515], [6.609, 5.971, 8.602], [3.157, 4.156, 7.982], [2.168, 5.525, 12.009], [9.839, 6.072, 13.411], [1.285, 8.262, 9.082], [0.581, 5.842, 12.402], [5.326, 6.929, 8.227], [5.747, 4.28, 6.444], [3.005, 6.868, 12.272], [3.699, 2.698, 7.442], [1.339, 9.621, 9.964], [3.982, 1.325, 11.384], [3.79, 0.089, 5.61], [7.227, 3.289, 12.975], [8.681, 3.822, 6.277], [6.807, 9.943, 8.596], [10.361, 10.356, 9.962], [4.201, 8.958, 11.124], [4.597, 8.189, 6.057], [6.177, 4.528, 7.995], [0.676, 4.201, 8.621], [3.423, 1.486, 9.876], [8.748, 3.639, 7.897], [8.982, 10.395, 5.389], [7.628, 3.883, 11.528], [6.9, 5.987, 10.178], [1.889, 9.407, 6.958], [8.011, 6.479, 7.881], [9.713, 2.339, 9.88], [7.793, 0.664, 9.144], [2.144, 4.147, 9.264], [4.516, 2.015, 8.661], [2.501, 4.217, 12.862], [9.978, 0.842, 7.606], [9.97, 1.032, 5.99], [5.452, 10.163, 7.706], [8.366, 7.775, 5.566], [2.321, 2.704, 10.014], [2.732, 6.909, 7.263], [2.51, 0.182, 9.506], [0.962, 0.732, 5.382], [2.991, 9.139, 13.568], [1.605, 9.098, 11.451], [2.994, 8.507, 12.136], [9.45, 2.54, 5.63], [2.49, 1.681, 7.12], [6.344, 7.932, 12.294], [7.912, 9.303, 5.907], [5.835, 9.012, 11.298], [6.485, 8.954, 9.793], [9.066, 6.73, 6.621], [8.079, 5.366, 11.08], [4.341, 6.862, 6.918], [4.889, 5.607, 6.013], [5.218, 1.096, 12.448], [9.337, 5.275, 5.939], [9.723, 3.808, 9.142], [5.806, 2.608, 12.647], [0.046, 7.358, 6.951], [2.271, 5.274, 10.387], [9.37, 5.02, 10.143], [7.828, 9.237, 7.541], [10.011, 9.425, 21.691], [7.245, 2.496, 19.283], [4.489, 4.074, 17.542], [0.624, 0.675, 21.412], [7.343, 7.674, 22.782], [6.192, 2.425, 23.222], [4.752, 2.423, 21.702], [3.383, 9.416, 23.164], [9.788, 9.427, 19.469], [0.939, 5.925, 23.228], [9.784, 2.495, 19.512], [6.192, 5.928, 23.222], [8.472, 2.458, 13.575], [4.474, 2.397, 19.568], [7.344, 4.175, 22.788], [3.382, 5.92, 23.176], [1.946, 2.48, 19.362], [0.625, 4.173, 21.415], [10.009, 2.425, 21.694], [5.681, 5.956, 17.659], [3.346, 0.673, 21.217], [5.872, 4.173, 21.406], [3.383, 2.415, 23.18], [9.577, 7.303, 17.34], [10.01, 5.925, 21.69], [7.228, 5.891, 19.265], [0.94, 2.422, 23.231], [10.006, 2.054, 15.709], [1.516, 0.605, 17.831], [6.937, 7.685, 17.54], [1.975, 5.896, 19.073], [8.477, 3.538, 15.437], [0.528, 5.71, 17.695], [7.114, 4.194, 17.325], [3.114, 7.6, 19.181], [5.873, 7.671, 21.396], [4.755, 5.921, 21.701], [3.349, 7.661, 21.216], [8.631, 2.429, 23.16], [8.376, 7.578, 19.017], [4.284, 0.912, 17.494], [9.622, 4.154, 17.337], [2.092, 7.67, 22.801], [2.09, 4.17, 22.807], [8.6, 4.175, 21.203], [1.688, 3.989, 17.403], [5.82, 2.419, 17.781], [8.599, 0.679, 21.202], [7.34, 0.676, 22.785], [4.465, 5.871, 19.524], [3.183, 0.853, 19.095], [8.631, 9.426, 23.152], [3.144, 4.14, 19.046], [4.278, 9.496, 19.522], [8.202, 0.596, 19.187], [3.347, 4.163, 21.223], [0.941, 9.423, 23.229], [4.756, 9.421, 21.694], [6.797, 0.583, 17.778], [2.092, 0.671, 22.803], [9.491, 0.61, 17.659], [0.628, 7.676, 21.407], [8.352, 4.217, 19.065], [6.192, 9.425, 23.215], [8.632, 5.929, 23.154], [1.664, 8.684, 18.477], [8.602, 7.673, 21.2], [7.23, 9.298, 19.44], [9.79, 5.868, 19.482], [5.87, 0.675, 21.4], [0.467, 2.406, 17.881], [5.75, 9.31, 17.925], [0.437, 2.634, 12.641], [6.301, 0.522, 15.214], [7.01, 7.682, 14.603], [10.582, 9.52, 16.152], [10.833, 9.744, 18.034], [1.279, 6.755, 16.192], [7.962, -0.053, 15.018], [5.593, 9.569, 15.96], [9.368, 0.383, 15.868], [4.334, 7.694, 17.649], [9.697, 4.83, 14.452], [4.367, 4.094, 14.746], [6.395, 2.226, 15.783], [4.983, 0.663, 13.981], [3.022, 9.388, 15.832], [5.423, 6.037, 15.798], [10.437, 7.789, 15.845], [6.224, 0.063, 11.736]]}, "run_times": ["melt and quench of 2 cells with the learned potential PET-MAD, 64 runs (162 atoms): 2,515 to 5,271 s each on 4 vCPUs (AMD EPYC, Intel Xeon).", "r²SCAN relaxation, 128 runs (162 atoms): 84 to 915 s each on 16 vCPUs (AMD EPYC, Intel Xeon).", "HSE06 single point, 4 runs (162 atoms): 379 to 1,149 s each on 16 vCPUs (AMD EPYC, Intel Xeon)."]}